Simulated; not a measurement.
{"formula": "MgGeO3", "space_group": "C2/c", "property": "doping limits", "method": {"name": "r²SCAN supercells of the charged native defects, at one k-point, corrected for their size, and set against HSE06's band edges", "program": "VASP 6.6.1, with our DFT code for the band edges and the permittivity, and pydefect 0.10.1 for the correction", "known_error": "Where two crystals' limits differed by 0.75 eV or more, the one with the lower value had reached the higher measured carrier density in 26 of 26 p-type pairs, mostly against three oxides, and 36 of 47 n-type ones, and in wide gaps the limits can be too hopeful by 0.7 eV or more."}, "notes": ["The limits are from vacancies of Mg, Ge and O; interstitial Mg, Ge and O; the antisites O on Mg, O on Ge, Mg on O, Ge on O, Ge on Mg and Mg on Ge. Net charges are in brackets, with any spin. With its electrons paired, each is taken at its usual charges, or, if it has none, at growing charges of both signs, up to one that is too great for it, and beyond 4 only as far as its ions' full charges lead. Unpaired electrons are tried where one of those states has a level for them. A listed state needn't be the defect's stable one anywhere in the gap, and at a high charge may include carriers that the host traps beside it. The supercell has 80 atoms, and its images lie 10.0 Å apart. There, at one mean-value k-point, away from Γ, VASP relaxed 120 defect structures with PBEsol, and then, with r²SCAN, each defect's best at each charge that it held. A relaxation stops, often at its first step in the second functional, once it is predicted to gain under 4 meV more in the first or 8 meV in the second, and that gain is counted. One that runs out of steps may have up to 50 meV left. The size correction (after Kumagai and Oba) uses a static permittivity of 7.5 to 9.0 by axis.", "A limit is the Fermi level at which the first of these native defects costs nothing, and says nothing of whether a dopant dissolves or is shallow.", "The remaining notes are on the crystal's structure and ground state.", "The gap in r²SCAN is typically 20 to 30% too narrow, by our tests."], "caution": "Some of these results are doubtful; see the notes after them.", "values": {"host_band_gap_eV": 4.59, "p_type_limit_above_valence_band_eV": 1.36, "n_type_limit_below_conduction_band_eV": -0.22, "growth_for_these_limits": "the best for each doping"}, "structure": {"cell": {"a": 9.604, "b": 8.931, "c": 5.163, "beta": 100.84}, "sites": [["Mg", "4e", 0, 0.0926, 0.25], ["Mg", "4e", 0, 0.7305, 0.25], ["Ge", "8f", 0.1997, 0.4052, 0.29], ["O", "8f", 0.116, 0.0904, 0.6309], ["O", "8f", 0.1172, 0.2566, 0.1182], ["O", "8f", 0.1389, 0.4302, 0.5981]], "relaxed_in": "r²SCAN", "starting_structure": "a measured one from the Crystallography Open Database"}, "ground_state": {"method": "r²SCAN", "program": "our DFT code", "energy_above_hull_meV_per_atom": 0, "magnetic_order": "none"}, "notes_on_the_results": {"notes": ["Aligned by the mean electrostatic potential, HSE06's valence-band top lies 0.84 eV below r²SCAN's, and its conduction-band bottom 0.30 eV above r²SCAN's, whose gap is 3.45 eV with the supercell's settings. The chemical potentials are bounded by the crystal's competing phases, calculated in our DFT code with r²SCAN at 0 K, and by O₂ at 1000 K and 1 bar, with free energies from CODATA and the NIST-JANAF tables. Any lower form of its own formula is ignored.", "p-type limit: 1.36 eV, counted from the valence-band top into the gap. With the Fermi level there, Ge on Mg (2+) costs nothing. This is in the growth that favours p-type doping most, with chemical potentials, counted from the elements at 0 K, of −5.12 eV for Mg, −3.34 eV for Ge and −1.10 eV for O, in equilibrium with O₂ gas at 1000 K and 1 bar and solid Mg₂GeO₄ from the Materials Project.", "In that growth, with the Fermi level at the valence-band top, the formation energies, in the order in which the donors would pin it, are −2.72 eV for Ge on Mg (2+), −0.89 eV for the O vacancy (2+), −0.67 eV for Mg on O (4+), −0.44 eV for interstitial Ge (4+), −0.15 eV for interstitial Mg (2+), 1.31 eV for Ge on O (4+), 2.08 eV for Ge on O (5+, spin 1/2), 2.74 eV for Ge on O (6+), 1.56 eV for interstitial Ge (3+, spin 1/2), 0.81 eV for Ge on Mg (+, spin 1/2), 2.47 eV for Mg on O (3+, spin 1/2), 3.12 eV for Ge on O (3+, spin 1/2), 2.70 eV for Mg on O (2+), 3.30 eV for interstitial Ge (2+), 4.23 eV for Ge on O (2+), 2.35 eV for the O vacancy (+, spin 1/2), 3.25 eV for interstitial Mg (+, spin 1/2), 5.94 eV for O on Mg (+, spin 1/2), 6.41 eV for O on Ge (+, spin 1/2) and 7.29 eV for Ge on O (+, spin 1/2). Where a defect costs more at a greater charge, by these energies it never takes that charge with the Fermi level in the gap. Ge on Mg (2+) has 6 O at 1.90 to 1.97 Å, where Mg had 6 O at 2.04 to 2.13 Å.", "n-type limit: −0.22 eV, counted from the conduction-band bottom into the gap, and so inside the band. Only with the Fermi level there would the Mg vacancy (2−) and Mg on Ge (2−) cost nothing. In a gap this wide, the error in that edge leaves it open whether n-type doping is hindered. This is in the growth that favours n-type doping most, with chemical potentials, counted from the elements at 0 K, of −3.47 eV for Mg, 0.00 eV for Ge and −2.76 eV for O, in equilibrium with elemental Ge.", "In that growth, with the Fermi level at the conduction-band bottom, the formation energies, in the order in which the acceptors would pin it, are 0.44 eV for the Mg vacancy (2−), 0.44 eV for Mg on Ge (2−), 3.24 eV for the Ge vacancy (4−), 1.68 eV for interstitial O (2−), 3.81 eV for O on Mg (4−), 8.08 eV for O on Ge (6−), 4.25 eV for the Ge vacancy (3−, spin 1/2), 4.65 eV for O on Mg (3−, spin 1/2), 6.98 eV for O on Ge (4−), 7.69 eV for Mg on O (4−), 6.42 eV for Mg on O (3−, spin 1/2), 4.65 eV for Ge on O (2−), 2.37 eV for Mg on Ge (−, spin 1/2), 7.54 eV for O on Ge (3−, spin 1/2), 5.28 eV for O on Mg (2−), 6.36 eV for Mg on O (2−), 3.40 eV for the Mg vacancy (−, spin 1/2), 3.57 eV for interstitial O (−, spin 1/2), 8.34 eV for O on Ge (2−), 4.65 eV for Ge on O (−, spin 1/2), 6.33 eV for Mg on O (−, spin 1/2), 7.11 eV for O on Mg (−, spin 1/2) and 9.54 eV for O on Ge (−, spin 1/2). Where a defect costs more at a greater charge, by these energies it never takes that charge with the Fermi level in the gap. Around the Mg vacancy (2−), its 6 nearest O (at first 2.02 to 2.20 Å away) move about 0.15 Å outwards.", "HSE06 often falls short in a gap this wide. DD-RSH-CAM, a hybrid whose exact exchange follows the crystal's screening in r²SCAN, puts the band edges 6.6 eV apart, by our DFT code and without spin–orbit coupling. In oxides that is often 0.5 eV or more too wide. With its edges in place of HSE06's, the same defects would give a p-type limit of 2.85 eV and an n-type limit of 0.33 eV. In our tests on four oxides and nitrides, published n-type limits lay within about 0.2 eV of DD-RSH-CAM's, and three p-type ones between the two hybrids'.", "O on Mg (2+) and O on Ge (2+) are left out, since each doesn't hold that charge here, and takes electrons from the valence band or from distant atoms. O on Ge (5−), Ge on O (4−) and Ge on O (3−) are left out, since each doesn't hold that charge here, and gives electrons to the conduction band or to distant atoms. Whether a defect holds a charge was tested only in PBEsol or r²SCAN, so a state that is left out might be held with the Fermi level between r²SCAN's band edge and HSE06's. The n-type limit lies beyond r²SCAN's own band edge, so such a state could pin the Fermi level sooner."]}, "run_times": {"this_property": ["Our DFT code, r²SCAN single point (20 atoms, 48 k-points): 9 s on 4 vCPUs (AMD EPYC).", "Our DFT code, HSE06 single point with band energies (20 atoms, 30 k-points, bands at 1 k-point): 48 s on 16 vCPUs (AMD EPYC).", "Our DFT code, r²SCAN single point with band energies (20 atoms, 90 k-points, bands at 4 k-points): 15 s on 4 vCPUs (AMD EPYC).", "Our DFT code, r²SCAN DFPT Γ-point phonons, permittivity and Born charges with their ground state (20 atoms, 48 k-points, further k-points of its own for the field's response): 42 s on 16 vCPUs (AMD EPYC).", "pydefect, finite-size charge corrections, 164 runs: 2 to 4 s each on 4 vCPUs, summing to 6.4 min.", "Our DFT code, r²SCAN DFPT permittivity and Born charges with their ground state (20 atoms, 48 k-points, further k-points of its own for the field's response): 17 s on 16 vCPUs (AMD EPYC).", "Our DFT code, RPA@r²SCAN dielectric matrix at one q-point with its ground state (20 atoms, 2 k-points, 907 empty bands, 150 eV screening cutoff): 16 s on 16 vCPUs (AMD EPYC).", "Our DFT code, DD-RSH-CAM single point (20 atoms, 30 k-points): 44 s on 16 vCPUs (AMD EPYC).", "Our DFT code, DD-RSH-CAM's screened stand-in single point with band energies (20 atoms, 30 k-points, bands at 1 k-point): 63 s on 16 vCPUs (AMD EPYC).", "Its runs, timed or not, include those on the perfect crystal, and any on an element, but not those behind its hull of competing phases."]}}